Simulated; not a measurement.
{"material": "amorphous Al₃₈B₃₇Si₂₅ oxynitride with 32% N", "family": "silicate glasses and oxynitrides", "design": {"base": "Si", "second": "Al", "second_percent": 38, "third": "B", "third_percent": 37, "fourth": null, "fourth_percent": 0, "nitrogen": 32}, "nominal_atomic_percent": {"Al": 15.83, "B": 15.41, "N": 18.67, "O": 39.68, "Si": 10.41}, "method": "One cell of this glass, which learned potentials quenched from the melt and DFT then relaxed. One cell's values scatter about the glass's. Springs kept the hot anions from pairing. So fast a quench leaves more disorder than a real glass has, and the composition may really crystallise or unmix. VASP then calculated the cells in r²SCAN+rVV10 at one k-point, without spin. A cell counts as relaxed if no force is over 0.15 eV/Å. A learned potential proposes how the ions follow a strain or a field, and directions in which it slides are pinned. That can leave one cell's modulus a fifth too high. The moduli are Voigt's averages, an upper bound. Neighbours are counted within 1.32 times the cation's usual distance to its three nearest anions, and their means are over the cations. The mean bond length averages each kind of bond's median. The formation energy is from the elements' crystals and molecules, whose runs had their own cutoff and k-meshes, with no correction. The electrons' responses are plain r²SCAN's. The spectrum is of independent electrons on a finer mesh, with the empty bands raised by HSE06's shift. Tauc's line is fitted where α is 30,000 to 200,000 per cm, and no gap is given where it ends well below the cells' lowest transitions. The index is at 633 nm, from ε∞ in a finite field, with that spectrum's dispersion.", "check_against_measurements": {"summary": "Against measurements on dense films and bulk glasses of oxides and oxynitrides, this method's mean error, and its root-mean-square error in a change, were: density 1% low and 5% (45 cases); Young's modulus 18% low and 21% (29 cases); index 1% high and 3% (34 cases); dielectric constant κ 3% low and 37% (76 cases); Tauc gap 13% low and 23% (31 cases, and 1 with no value). Over amorphous materials of all sorts, they were 1% high and 2% for 50 bond lengths, and 1% high and 13% for 53 coordination numbers. No formation energy or thermal conductivity was compared.", "properties": {"density": {"bar": "met", "least_change_taken_as_resolved": "12%"}, "Young's modulus": {"bar": "missed, with an error in a change of 21% (23% among films), against a bar of 11% and 64% for predicting no change", "least_change_taken_as_resolved": "26%"}, "refractive index": {"bar": "missed, with an error in a change of 4.1% among films, against a bar of 3.5% and 19% for predicting no change", "least_change_taken_as_resolved": "7%"}, "dielectric constant κ": {"bar": "missed, with an error in a change of 37% (45% among films), against a bar of 15% and 90% for predicting no change", "least_change_taken_as_resolved": "57%"}, "Tauc gap": {"bar": "missed, with an error in a change of 23%, against a bar of 9% and 39% for predicting no change", "least_change_taken_as_resolved": "26%"}, "mean bond length": {"bar": "missed, with an error in a change of 2.7% among films, against a bar of 2% and 22% for predicting no change", "least_change_taken_as_resolved": "4%"}, "mean coordination number": {"bar": "missed, with an error in a change of 13% (15% among films), against a bar of 10% and 69% for predicting no change", "least_change_taken_as_resolved": "17%"}}}, "caution": "Some of these results are doubtful; see the notes after them.", "atoms_in_the_cell": {"Al": 16, "B": 15, "N": 19, "O": 40, "Si": 11}, "density_g_per_cm3": 2.525, "mean_coordination": 3.69, "mean_bond_length_angstrom": 1.654, "formation_energy_ev_per_atom": -2.247, "static_dielectric_constant": 5.864, "refractive_index": 1.684, "tauc_gap_ev": 5.936, "electronic_dielectric_constant": 2.783, "hse06_gap_between_levels_at_gamma_ev": 4.874, "failures": ["It gave no elastic constants. They came out unstable, which this method's noise can cause."], "structure_from_the_learned_potential": {"cubic_cell_side_angstrom": 10.6, "positions_angstrom": {"Al": [[4.299, 8.565, 9.039], [0.369, 0.717, 10.245], [0.129, 8.055, 10.15], [9.518, 8.326, 4.139], [3.329, 3.426, 3.231], [5.954, 4.701, 4.908], [4.34, 0.179, 2.626], [7.147, 3.331, 9.509], [1.171, 4.507, 0.595], [10.056, 6.979, 1.8], [10.559, 1.568, 7.58], [2.453, 8.475, 1.731], [5.205, 10.276, 5.546], [5.569, 0.718, 8.563], [5.181, 2.051, 0.755], [8.133, 6.175, 9.762]], "B": [[0.972, 7.05, 8.162], [2.665, 8.82, 6.698], [7.3, 8.291, 2.535], [9.813, 3.856, 9.059], [9.242, 2.558, 3.59], [1.485, 7.009, 3.944], [5.381, 5.437, 2.898], [7.276, 3.045, 1.89], [3.337, 8.54, 4.414], [9.5, 4.217, 1.959], [4.666, 3.438, 8.619], [10.306, 9.379, 8.279], [8.193, 0.897, 9.94], [2.712, 6.723, 10.307], [7.176, 8.39, 5.149]], "N": [[0.725, 1.318, 5.957], [0.131, 9.696, 9.595], [6.391, 8.381, 1.357], [3.531, 8.065, 5.808], [4.524, 2.1, 9.454], [10.315, 5.167, 1.631], [7.766, 6.432, 7.974], [2.535, 7.859, 3.452], [5.842, 4.224, 8.498], [5.504, 9.785, 9.554], [5.636, 5.905, 6.154], [10.311, 7.803, 7.963], [9.951, 10.36, 7.328], [6.094, 8.738, 6.0], [6.672, 3.102, 0.635], [8.443, 7.872, 5.523], [3.81, 1.988, 2.072], [3.859, 7.57, 10.564], [8.692, 3.213, 2.357]], "O": [[6.478, 6.282, 10.349], [4.871, 6.046, 1.828], [3.364, 3.631, 8.126], [0.152, 7.188, 3.538], [4.515, 4.621, 3.683], [2.98, 9.03, 7.995], [3.242, 9.944, 1.579], [1.869, 3.629, 2.146], [1.548, 6.14, 7.374], [7.854, 10.412, 0.098], [6.6, 5.538, 3.448], [8.676, 7.978, 2.519], [9.344, 7.08, 0.056], [10.212, 9.85, 4.456], [1.682, 5.987, 4.811], [8.417, 1.77, 4.337], [3.999, 9.767, 4.165], [9.4, 1.482, 10.067], [6.443, 3.141, 5.433], [9.87, 5.833, 6.202], [5.884, 0.704, 4.284], [2.587, 2.631, 4.522], [0.349, 4.25, 9.65], [6.862, 8.65, 3.763], [1.606, 7.22, 9.426], [5.028, 7.171, 8.064], [2.393, 3.047, 10.567], [1.547, 9.29, 6.065], [9.687, 3.025, 8.005], [6.423, 2.694, 2.91], [1.426, 1.545, 8.831], [4.997, 0.607, 6.966], [10.526, 2.856, 3.895], [1.115, 1.138, 1.15], [0.995, 3.878, 6.117], [2.423, 5.672, 0.425], [8.584, 4.393, 9.603], [7.228, 1.51, 9.067], [5.704, 0.405, 1.392], [0.834, 7.997, 1.188]], "Si": [[5.039, 7.486, 6.36], [8.985, 7.034, 6.92], [1.086, 2.634, 5.069], [6.152, 5.802, 7.783], [6.342, 9.83, 0.397], [6.796, 2.023, 4.343], [0.827, 5.448, 6.086], [0.266, 10.311, 5.857], [2.783, 2.441, 9.1], [2.261, 2.203, 1.391], [5.43, 7.061, 0.697]]}}, "structure_relaxed_by_dft": {"cubic_cell_side_angstrom": 10.596, "positions_angstrom": {"Al": [[4.297, 8.573, 9.036], [0.368, 0.712, 10.253], [0.135, 8.046, 10.156], [9.512, 8.322, 4.139], [3.313, 3.434, 3.232], [5.934, 4.7, 4.91], [4.385, 0.207, 2.673], [7.158, 3.34, 9.492], [1.177, 4.504, 0.588], [10.056, 6.984, 1.808], [10.557, 1.554, 7.578], [2.469, 8.498, 1.732], [5.177, 10.272, 5.532], [5.583, 0.722, 8.55], [5.197, 2.062, 0.765], [8.134, 6.189, 9.76]], "B": [[0.963, 7.036, 8.165], [2.65, 8.799, 6.702], [7.3, 8.309, 2.529], [9.817, 3.854, 9.048], [9.226, 2.531, 3.59], [1.492, 7.001, 3.937], [5.378, 5.45, 2.899], [7.286, 3.054, 1.87], [3.326, 8.523, 4.424], [9.51, 4.22, 1.973], [4.668, 3.439, 8.597], [10.291, 9.38, 8.293], [8.197, 0.902, 9.942], [2.719, 6.718, 10.304], [7.176, 8.401, 5.152]], "N": [[0.759, 1.29, 5.971], [0.124, 9.689, 9.603], [6.386, 8.39, 1.356], [3.514, 8.039, 5.815], [4.526, 2.097, 9.439], [10.325, 5.169, 1.641], [7.758, 6.441, 7.976], [2.544, 7.849, 3.445], [5.84, 4.228, 8.495], [5.506, 9.792, 9.545], [5.626, 5.899, 6.161], [10.3, 7.792, 7.975], [9.939, 10.353, 7.331], [6.078, 8.733, 5.981], [6.682, 3.125, 0.619], [8.434, 7.864, 5.525], [3.82, 1.998, 2.077], [3.856, 7.58, 10.562], [8.698, 3.203, 2.357]], "O": [[6.476, 6.286, 10.346], [4.866, 6.064, 1.833], [3.355, 3.626, 8.105], [0.155, 7.196, 3.538], [4.503, 4.628, 3.682], [2.985, 9.045, 7.992], [3.307, 9.944, 1.608], [1.858, 3.624, 2.142], [1.537, 6.124, 7.373], [7.864, 10.402, 0.089], [6.595, 5.546, 3.46], [8.671, 7.966, 2.522], [9.348, 7.076, 0.069], [10.205, 9.848, 4.453], [1.674, 5.97, 4.801], [8.374, 1.741, 4.319], [3.972, 9.767, 4.196], [9.403, 1.493, 10.079], [6.405, 3.13, 5.427], [9.865, 5.83, 6.193], [5.794, 0.729, 4.233], [2.582, 2.618, 4.514], [0.361, 4.243, 9.643], [6.879, 8.703, 3.758], [1.603, 7.21, 9.427], [5.024, 7.182, 8.064], [2.396, 3.04, 10.56], [1.51, 9.232, 6.072], [9.689, 3.018, 7.993], [6.417, 2.712, 2.887], [1.428, 1.527, 8.832], [5.039, 0.631, 6.942], [10.511, 2.811, 3.906], [1.126, 1.124, 1.159], [0.979, 3.859, 6.105], [2.445, 5.649, 0.41], [8.589, 4.407, 9.588], [7.228, 1.519, 9.063], [5.731, 0.425, 1.394], [0.858, 7.989, 1.191]], "Si": [[5.03, 7.478, 6.356], [8.98, 7.027, 6.924], [1.084, 2.608, 5.071], [6.148, 5.808, 7.786], [6.343, 9.837, 0.395], [6.757, 2.028, 4.319], [0.826, 5.43, 6.08], [0.261, 10.294, 5.864], [2.785, 2.434, 9.09], [2.272, 2.192, 1.392], [5.426, 7.073, 0.695]]}}, "notes_on_the_results": {"known_limit": "Over the 6 cells of amorphous Al₃₈B₃₇Si₂₅ oxynitride with 32% N, 5 of the 91 B atoms have only two neighbours. The learned potential's fast quench often leaves such atoms, so boron's coordination here, and the properties that depend on it, needn't be a real glass's."}, "run_times": ["melt and quench on the learned potential PET-MAD-S 1.6 (with VASP's single points, to correct its pressure), 6 runs (96 to 103 atoms): 3,001 to 18,207 s each on 4 vCPUs (AMD EPYC, Intel Xeon).", "r²SCAN+rVV10 relaxation in VASP, 6 runs (96 to 103 atoms): 155 to 371 s each on 16 vCPUs (AMD EPYC, Intel Xeon).", "r²SCAN response to a field in VASP, 4 runs (96 to 103 atoms): 804 to 1,352 s each on 16 vCPUs (AMD EPYC).", "r²SCAN+rVV10 force constants in VASP, 4 runs (96 to 103 atoms): 439 to 590 s each on 16 vCPUs (AMD EPYC, Intel Xeon).", "r²SCAN+rVV10 elastic constants in VASP, 5 runs (96 to 103 atoms): 489 to 1,345 s each on 16 vCPUs (AMD EPYC, Intel Xeon).", "HSE06 levels in VASP, 4 runs (96 to 103 atoms): 72 to 119 s each on 16 vCPUs (AMD EPYC, Intel Xeon).", "r²SCAN optical spectrum in VASP, 4 runs (96 to 103 atoms): 334 to 413 s each on 16 vCPUs (AMD EPYC, Intel Xeon).", "r²SCAN+rVV10 elastic constants in VASP, with no result: 1,036 s on 16 vCPUs (AMD EPYC)."]}